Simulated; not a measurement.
{"formula": "BaPt3In4", "space_group": "R-3m", "property": "orbital make-up of the electronic states", "method": {"name": "r²SCAN, with Löwdin's projections of the states", "program": "our DFT code", "known_error": "In our tests on 61 crystals, our DFT code and VASP agreed within 0.05 eV on a centre and 1 point on a share nine times in ten, but another choice of orbitals often changes a share by 10 to 60% of itself, and typically moves a centre by 0.1 eV, or by 0.3 for an early metal's d and 0.7 for a metal's p."}, "notes": ["Our DFT code projects the states on free atoms' orbitals, made orthogonal by Löwdin's method, and our own script averages over energy, so counts and shares are approximate.", "A shell's centre is the mean energy of the middle 80% of its filled states, over all its element's atoms, and its marks are the means around their 10% and 90% points. Its count includes its share of the bonds, so a formally empty shell has one too.", "Energies are from the Fermi level, and states are counted down to −12 eV, or −17 for Ba 5p, In 5s and In 5p. A shell may have gaps between its marks, so its centre is a mean and needn't be a level. Weight in a distant band can pull a mark far out, and the centre too.", "Densities of states are of both spins, and are converged to about 5%, except beside narrow peaks and in dips. Those at the Fermi level are averaged over about 0.1 eV, so beside a steep edge they take in its tail.", "The rest of the states lies in shells that aren't named, such as most elements' outer s, or in no orbital, as between the atoms. Most metals' empty p shells aren't projected on, so their neighbours' counts and shares take in part of that weight.", "The empty d shell of Ba is projected on for the shares, and not for the counts.", "The d shell of Ba is wide enough to take in part of the neighbours' states, so its weight at the Fermi level can be too high.", "These states are calculated without spin–orbit coupling, which would split Ba 5p, In 5p and Pt 5d."], "values": {"filled_shells": {"Ba 5p": {"electrons_per_atom": 6.0, "centre_eV": -13.49, "lower_mark_eV": -13.7, "upper_mark_eV": -13.2}, "Pt 5d": {"electrons_per_atom": 9.2, "centre_eV": -3.1, "lower_mark_eV": -4.5, "upper_mark_eV": -2.1}, "In 5s": {"electrons_per_atom": 1.2, "centre_eV": -5.63, "lower_mark_eV": -8.4, "upper_mark_eV": -1.3}, "In 5p": {"electrons_per_atom": 1.9, "centre_eV": -3.42, "lower_mark_eV": -7.3, "upper_mark_eV": -0.4}}, "states_at_the_fermi_level_per_eV_per_atom": 0.44, "mean_states_per_eV_per_atom_in_ranges_from_the_fermi_level": {"−1.5 to 0 eV": 0.39, "−0.3 to 0 eV": 0.57, "0 to 0.3 eV": 0.38, "0 to 1.5 eV": 0.48}, "shares_at_the_fermi_level_percent": {"In 5p": 47, "Pt 5d": 21, "Ba 5d": 12, "In 5s": 9, "the rest": 11}, "states_at_the_fermi_level_per_eV_per_atom_of_its_element": {"Ba 5d": 0.42, "Pt 5d": 0.24, "In 5s": 0.082, "In 5p": 0.41}}, "structure": {"cell": {"a": 4.558, "c": 33.604}, "sites": [["Ba", "3a", 0, 0, 0], ["Pt", "3b", 0, 0, 0.5], ["Pt", "6c", 0, 0, 0.2712], ["In", "6c", 0, 0, 0.1909], ["In", "6c", 0, 0, 0.4161]], "relaxed_in": "r²SCAN", "starting_structure": "a calculated one from the Alexandria database"}, "ground_state": {"method": "r²SCAN", "program": "our DFT code", "energy_above_hull_meV_per_atom": 104, "magnetic_order": "none"}, "notes_on_the_results": {"notes": ["Within 1.5 eV of the Fermi level the density of states, per eV and atom and averaged over about 0.1 eV, is highest (0.59) at −0.15 eV. Within 1.5 eV of the Fermi level it is lowest (0.21) at −0.50 eV.", "The remaining notes are on the crystal's structure and ground state.", "Another structure of this formula, one built by analogy with a form of BaAu₃In₄, in space group P4/mmm, lies 83 meV per atom below the crystal."]}, "run_times": {"this_property": ["Our DFT code, r²SCAN single point with density of states, 2 runs (8 atoms, 9×9×9 k-mesh, 17×17×17 k-mesh for the density of states): 57 to 75 s each on 16 vCPUs (Intel Xeon).", "Of these, the runs added for the analysis of the shells (methods run: r²SCAN) used 20 vCPU-minutes.", "Of these, the runs added for the analysis of the Fermi level (methods run: r²SCAN) used 15 vCPU-minutes.", "A calculation may also rest on runs that weren't added for it."]}}